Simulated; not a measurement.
{"series": "Rh(MeCp)(chd)* (MeCp is methylcyclopentadienyl, C6H7) (chd is 1,3-cyclohexadiene, C6H8), on the clean faces of conductors", "what_changes": "the face", "about": "These values are gathered from the members' own records, and the series may have further members that aren't given here. A pair of members is compared in the methods that have both. The methods disagree on it if two put it in opposite orders, each by more than any stated margin, and it's otherwise too close to tell if one is within that margin. Signs are counted likewise. A percentage is null where the mean size is within the margin. Agreement between methods doesn't show that they're right.", "quantities": [{"quantity": "the energy of Rh(MeCp)(chd)(g) → Rh(MeCp)(chd)*, in eV", "methods_and_checks": ["Plane-wave PAW DFT. rev-vdW-DF2 made the structures and vibrations, from starts that learned potentials proposed, and r²SCAN+rVV10, optB88-vdW and RPBE are single points on those structures. optB88-vdW is close kin to rev-vdW-DF2, so their agreement shows little, and RPBE has no dispersion, so it binds large fragments too weakly. A star marks what is adsorbed. Each fragment is alone in its cell on a clean face, where a film that grows is crowded and rough. Energies are electronic, with no zero-point energy unless they say so. Against 9 binding energies of H, O and small molecules on Ru, Rh and Ir, derived from measurements, the mean absolute error was 0.33 eV (29% of the mean size) in rev-vdW-DF2, 0.49 (43%) in r²SCAN+rVV10, 0.33 (29%) in optB88-vdW and 0.29 (25%) in RPBE. In rev-vdW-DF2, all of them were too strong. RPBE's error is mostly that of NH₃ and two alkanes, which it binds too weakly or not at all. In rev-vdW-DF2, 7 differences between them of over 0.2 eV (0.61 on average) were 25% off, and 100% had the right sign. So rev-vdW-DF2 missed our pass mark (0.2 eV and 25%, with differences under 50% off and 85% right in sign). Trends between faces are barely tested. No measured case had a halogen, a precursor or a large ligand, or was on Mo or a compound. In all 26 whole reactions that were checked against tabulated enthalpies (of metal halides, carbonyls and RuO₄), all four methods put the way from the gaseous precursor to the film too far uphill, by a mean 1.6 to 1.9 eV a molecule (47% to 57% of the mean size). Their spread doesn't show this error, and how it's shared among the steps is unknown."], "members": [{"member": "Rh(100)", "rev-vdW-DF2": -1.75, "r²SCAN+rVV10": -2.19, "optB88-vdW": -1.73, "RPBE": 0.17}, {"member": "Rh(111)", "rev-vdW-DF2": -1.35, "r²SCAN+rVV10": -1.73, "optB88-vdW": -1.36, "RPBE": 0.51}, {"member": "Rh(211)", "note": "It has a ring that lies on the slab, and holds its Rh by only one carbon, so it's well on the way to splitting.", "rev-vdW-DF2": -3.31, "r²SCAN+rVV10": -3.96, "optB88-vdW": -3.23, "RPBE": 0.03}], "agreement": {"margin": 0.05, "all methods but RPBE": {"on_each_member's_sign": {"agree": 3, "disagree": 0}, "on_each_pair's_order": {"agree": 3, "disagree": 0}}, "all methods": {"on_each_member's_sign": {"agree": 0, "disagree": 2, "too_close_to_tell": 1}, "on_each_pair's_order": {"agree": 3, "disagree": 0}}, "r²SCAN+rVV10 against rev-vdW-DF2": {"on_each_member's_sign": {"agree": 3, "disagree": 0}, "on_each_pair's_order": {"agree": 3, "disagree": 0}, "mean_difference": -0.49, "mean_absolute_difference_as_percent_of_the_mean_size": 22.9, "mean_absolute_difference_in_changes_between_members_as_percent_of_their_mean_size": 13.8}, "optB88-vdW against rev-vdW-DF2": {"on_each_member's_sign": {"agree": 3, "disagree": 0}, "on_each_pair's_order": {"agree": 3, "disagree": 0}, "mean_difference": 0.03, "mean_absolute_difference_as_percent_of_the_mean_size": 1.7, "mean_absolute_difference_in_changes_between_members_as_percent_of_their_mean_size": 4.6}, "RPBE against rev-vdW-DF2": {"on_each_member's_sign": {"agree": 0, "disagree": 2, "too_close_to_tell": 1}, "on_each_pair's_order": {"agree": 3, "disagree": 0}, "mean_difference": 2.37, "mean_absolute_difference_as_percent_of_the_mean_size": 111.1, "mean_absolute_difference_in_changes_between_members_as_percent_of_their_mean_size": 75.5}}}]}